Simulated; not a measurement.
{"formula": "Li2Mn5O10", "space_group": "P-1", "property": "electric field gradients and quadrupole couplings", "method": {"name": "r²SCAN+U (U = 1.7 eV on Mn)", "program": "dft", "known_error": "In our tests on 74 crystals, none a known magnet or with a U, 83 quadrupole couplings lay typically 10% from the measured ones, but small ones can be far off, and in four salts with nearly degenerate d orbitals Fe's Mössbauer splittings were mostly 1.6 to 3 times too large."}, "notes": ["The gradients are for atoms at rest. Vzz is the tensor's principal value of largest size. A coupling is the size of eQVzz/h, for the isotope's tabulated quadrupole moment Q (Stone, IAEA, INDC(NDS)-0833, 2021). A site's number counts its element's sites in the structure's order.", "The gradients are those of the magnetic state, whose order, uneven filling of the orbitals or slight distortion can give a site a gradient or an asymmetry that the structure's symmetry forbids. Where it makes a site's atoms differ, the largest is given. An NQR line leaves out the hyperfine field of that order, which would split it.", "The remaining notes are on the crystal's structure and ground state.", "In our tests on oxides, the gap in r²SCAN with a U missed measured ones by 0.5 eV on average, and was about as often too wide as too narrow.", "r²SCAN+U can choose the wrong magnetic order, or give one to a crystal that really has none."], "caution": "Some of these results are doubtful; see the notes after them.", "values": {"sites": {"Li": {"Vzz_1e21_V_per_m2": -0.042, "asymmetry": 0.8, "isotope": "7Li", "quadrupole_coupling_size_MHz": 0.04, "highest_NQR_line_MHz": 0.022}, "Mn1": {"Vzz_1e21_V_per_m2": -6.53, "asymmetry": 0.57, "Vzz_axis": "at 13° to its shortest bond (to O)", "isotope": "55Mn", "quadrupole_coupling_size_MHz": 52.1, "highest_NQR_line_MHz": 14.8}, "Mn2": {"Vzz_1e21_V_per_m2": 2.09, "asymmetry": 0.39, "Vzz_axis": "at 68° to its shortest bond (to O)", "isotope": "55Mn", "quadrupole_coupling_size_MHz": 16.6, "highest_NQR_line_MHz": 4.86}, "Mn3": {"Vzz_1e21_V_per_m2": 1.59, "asymmetry": 0.63, "Vzz_axis": "at 66° to its shortest bond (to O)", "isotope": "55Mn", "quadrupole_coupling_size_MHz": 12.7, "highest_NQR_line_MHz": 3.57}, "O1": {"Vzz_1e21_V_per_m2": -2.66, "asymmetry": 0.35, "isotope": "17O", "quadrupole_coupling_size_MHz": 1.64, "highest_NQR_line_MHz": 0.482}, "O2": {"Vzz_1e21_V_per_m2": -8.6, "asymmetry": 0.39, "isotope": "17O", "quadrupole_coupling_size_MHz": 5.32, "highest_NQR_line_MHz": 1.55}, "O3": {"Vzz_1e21_V_per_m2": -6.37, "asymmetry": 0.49, "isotope": "17O", "quadrupole_coupling_size_MHz": 3.94, "highest_NQR_line_MHz": 1.13}, "O4": {"Vzz_1e21_V_per_m2": -3.4, "asymmetry": 0.93, "isotope": "17O", "quadrupole_coupling_size_MHz": 2.1, "highest_NQR_line_MHz": 0.563}, "O5": {"Vzz_1e21_V_per_m2": -8.93, "asymmetry": 0.44, "isotope": "17O", "quadrupole_coupling_size_MHz": 5.52, "highest_NQR_line_MHz": 1.6}}}, "structure": {"cell": {"a": 4.933, "b": 5.333, "c": 7.524, "alpha": 110.22, "beta": 100.44, "gamma": 101.8}, "sites": [["Li", "2i", 0.4553, 0.7347, 0.5925], ["Mn", "1a", 0, 0, 0], ["Mn", "2i", 0.1007, 0.2062, 0.6839], ["Mn", "2i", 0.3063, 0.6055, 0.1099], ["O", "2i", 0.0498, 0.5686, 0.8583], ["O", "2i", 0.1157, 0.8484, 0.5556], ["O", "2i", 0.2275, 0.9384, 0.2316], ["O", "2i", 0.3399, 0.2459, 0.9406], ["O", "2i", 0.457, 0.3931, 0.6677]], "relaxed_in": "r²SCAN+U (U = 1.7 eV on Mn)", "starting_structure": "a calculated one from the Alexandria database"}, "ground_state": {"method": "r²SCAN+U", "program": "dft", "energy_above_hull_meV_per_atom": 50, "magnetic_order": "antiferromagnetic"}, "notes_on_the_results": {"notes": ["By Löwdin's projections, Mn1's d orbitals hold 5.17 electrons, and dxy + dx²−y² − (dxz + dyz)/2 − dz² is −0.02, with z along the axis of Vzz; Mn2's d orbitals hold 4.99 electrons, and dxy + dx²−y² − (dxz + dyz)/2 − dz² is 0.00, with z along the axis of Vzz; Mn3's d orbitals hold 4.99 electrons, and dxy + dx²−y² − (dxz + dyz)/2 − dz² is 0.00, with z along the axis of Vzz. These counts move charge from anions to cations, so they compare only between sites with like neighbours, and to about 0.03 electron. A positive imbalance makes Vzz more positive, but uneven p orbitals, which aren't counted, often outweigh it.", "Where the asymmetry is near 1, Vzz's sign and axis say little.", "The remaining notes are on the crystal's structure and ground state.", "Learned potentials relaxed some other structures of this formula and put them higher, and DFT didn't calculate them, so one may still be lower."]}, "run_times": {"this_property": ["r²SCAN+U single point with electric field gradients (34 atoms, 120 k-points, spin-polarised): 46 s on 16 vCPUs (AMD EPYC).", "r²SCAN+U single point (34 atoms, 120 k-points, spin-polarised): 47 s on 16 vCPUs (AMD EPYC).", "Together these used 25 vCPU-minutes."]}}